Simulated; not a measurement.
{"formula": "TeO2", "space_group": "P-1", "property": "orbital make-up of the electronic states", "method": {"name": "r²SCAN, with Löwdin's projections of the states", "program": "our DFT code", "known_error": "In our tests on 61 crystals, our DFT code and VASP agreed within 0.05 eV on a centre and 1 point on a share nine times in ten, but another choice of orbitals often changes a share by 10 to 60% of itself, and typically moves a centre by 0.1 eV, or by 0.3 for an early metal's d and 0.7 for a metal's p."}, "notes": ["Our DFT code projects the states on free atoms' orbitals, made orthogonal by Löwdin's method, and our own script averages over energy, so counts and shares are approximate.", "A shell's centre is the mean energy of the middle 80% of its filled states, over all its element's atoms, and its marks are the means around their 10% and 90% points. Its count includes its share of the bonds, so a formally empty shell has one too.", "What a shell has below the lowest energy that is counted, as in the 2s bands of N, O and F, is left out, so its count can be short.", "Energies are from the valence-band top, and states are counted down to −12 eV, or −17 for Te 5s. A shell may have gaps between its marks, so its centre is a mean and needn't be a level. Weight in a distant band can pull a mark far out, and the centre too.", "The shares of the highest filled and the lowest empty state are means over any states that are degenerate with them. Those within 0.3 eV can differ, since a flatter band nearby can outweigh that state.", "The rest of the states lies in shells that aren't named, such as most elements' outer s, or in no orbital, as between the atoms.", "These states are calculated without spin–orbit coupling, which would split Te 5p.", "The remaining notes are on the crystal's structure and ground state.", "The gap in r²SCAN is typically 20 to 30% too narrow, by our tests."], "caution": "The crystal's structure or ground state is in some doubt; see the notes after the results.", "structure": {"cell": {"a": 5.794, "b": 7.071, "c": 7.866, "alpha": 73.79, "beta": 93.96, "gamma": 69.18}, "sites": [["Te", "2i", 0.0424, 0.4615, 0.2504], ["Te", "2i", 0.2472, 0.8218, 0.9763], ["Te", "2i", 0.3876, 0.8699, 0.4121], ["O", "2i", -0.0259, 0.8538, 0.1124], ["O", "2i", 0.0949, 0.1718, 0.2648], ["O", "2i", 0.2548, 0.497, 0.0793], ["O", "2i", 0.282, 0.4056, 0.4534], ["O", "2i", 0.3924, 0.9833, 0.6323], ["O", "2i", 0.4647, 0.8177, 0.1709]], "relaxed_in": "r²SCAN", "starting_structure": "a calculated one from the Open Quantum Materials Database"}, "values": {"filled_shells": {"Te 5s": {"electrons_per_atom": 1.5, "centre_eV": -8.44, "lower_mark_eV": -11.6, "upper_mark_eV": -0.9}, "Te 5p": {"electrons_per_atom": 1.9, "centre_eV": -4.54, "lower_mark_eV": -7.0, "upper_mark_eV": -1.2}, "O 2p": {"electrons_per_atom": 5.0, "centre_eV": -3.06, "lower_mark_eV": -7.0, "upper_mark_eV": -1.0}}, "shares_within_0.3_eV_of_the_valence_band_top_percent": {"O 2p": 64, "Te 5s": 17, "Te 5p": 16, "the rest": 3}, "shares_within_0.3_eV_of_the_conduction_band_bottom_percent": {"Te 5p": 70, "O 2p": 10, "Te 5s": 1, "the rest": 19}, "shares_of_the_highest_filled_state_percent": {"O 2p": 64, "Te 5s": 17, "Te 5p": 16, "the rest": 3}, "shares_of_the_lowest_empty_state_percent": {"Te 5p": 70, "O 2p": 10, "Te 5s": 1, "the rest": 19}}, "ground_state": {"method": "r²SCAN", "program": "our DFT code", "energy_above_hull_meV_per_atom": 27, "magnetic_order": "none"}, "notes_on_the_results": {"notes": ["The remaining notes are on the crystal's structure and ground state.", "The crystal's relaxation moved far from the starting structure.", "The crystal lies 27 meV per atom above another structure of this formula, a measured one (COD 1520934) in space group P2_12_12_1, whose strongest bonds, judged by their lengths, form a three-dimensional network.", "Another structure of this formula, a measured one (COD 1530871) in space group P4_32_12, whose strongest bonds, judged by their lengths, form a three-dimensional network, lies 26 meV per atom below the crystal."]}, "run_times": {"this_property": ["Our DFT code, r²SCAN single point with density of states (18 atoms, 80 k-points, 792-point k-mesh for the density of states): 60 s on 16 vCPUs (AMD EPYC)."]}}